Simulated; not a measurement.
{"formula": "EuH2P2O7", "space_group": "C2/c", "property": "magnetic ground state among collinear orders", "method": {"name": "r²SCAN", "program": "dft", "known_error": "On compounds whose moments are Eu's in our tests, it told rightly whether a magnet has a net moment or is an antiferromagnet in 40 of 65, gave a net moment to 25 of the 51 antiferromagnets, and gave moments to all 6 that have no magnetic order. Its competing phases and elements may have used any of our builds. Put on one zero, their energies agreed within 0.13 meV per atom in nine of ten, but about one magnetic run in fifty ended in another state."}, "notes": ["The moments are spins alone, and a site's is that within a sphere whose radius is about 0.4 of its atom's shortest bond.", "r²SCAN can make the volume of a compound of divalent Eu 5% too small.", "r²SCAN puts europium's filled 4f states too high, so the real gap may be much wider than r²SCAN's."], "caution": "Some of these results are doubtful; see the notes after them.", "structure": {"cell": {"a": 7.564, "b": 8.291, "c": 10.245, "beta": 100.81}, "sites": [["Eu", "4a", 0, 0, 0], ["H", "8f", 0.2243, 0.2931, 0.1611], ["P", "8f", 0.161, 0.391, 0.6934], ["O", "4e", 0, 0.5223, 0.25], ["O", "8f", 0.0904, 0.2552, 0.6043], ["O", "8f", 0.2074, 0.1737, 0.1778], ["O", "8f", 0.2425, 0.0259, 0.8622]], "relaxed_in": "r²SCAN", "starting_structure": "a guess, made by putting other elements into another crystal's structure, and relaxing or resizing it with learned potentials"}, "values": {"magnetic_order": "ferromagnetic", "kind_of_order_is_decided_in_this_method": false, "net_moment_μB_per_formula_unit": 7.0, "magnetisation_T": 0.52, "site_moments_μB": {"Eu": 6.75}, "list_of_orders": [{"order": "parallel spins", "energy_meV_per_magnetic_atom": 0}, {"order": "spins opposed in half of the Eu–Eu pairs at 5.12 Å and none at 5.61 Å", "energy_meV_per_magnetic_atom": 0.1}, {"order": "spins opposed in none of the Eu–Eu pairs at 5.12 Å and half at 5.61 Å", "energy_meV_per_magnetic_atom": 0.1}, {"order": "spins opposed in half of the Eu–Eu pairs at 5.12 Å and half at 5.61 Å", "energy_meV_per_magnetic_atom": 0.2}, {"order": "spins opposed in all of the Eu–Eu pairs at 5.12 Å and all at 5.61 Å", "energy_meV_per_magnetic_atom": 0.2}]}, "ground_state": {"method": "r²SCAN", "program": "dft", "energy_above_hull_meV_per_atom": 42}, "notes_on_the_results": {"notes": ["By their coarse meshes of k-points, the list's energies can be several meV off.", "The lowest orders that were compared lie within 1 meV per magnetic atom of each other, so in this method the crystal would order only below about 10 K, if at all, unless other pairs of spins couple more strongly.", "Going by its formulas, the lowest mixture of competing phases holds more trivalent Eu than the crystal does. r²SCAN binds that ion too weakly, and so puts the crystal too low against that mixture.", "The magnetic order is undecided, since the lowest states are too close to rank with confidence. One of them has opposed spins and no net moment, and the values are for another.", "This is the lowest state found from eight collinear starts. The list's distances and energies, per Eu, are from rougher runs with fewer k-points, on the structure relaxed from parallel spins. An order that turns over less often, as with two layers up and two down, or unevenly, as with one spin in four, lies closer to parallel spins, at +0.1 meV per Eu with the full k-points, but isn't counted as the best other state. The gap depends on the order: in r²SCAN and on the same k-points, another state, with opposed spins and no net moment, has a gap that is 0.08 eV wider. The list leaves out further states, from +0.2 up."]}}